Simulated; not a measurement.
{"formula": "Rh2VTe6", "space_group": "C2/m", "property": "magnetic ground state among collinear orders", "method": {"name": "r²SCAN+rVV10", "program": "dft", "known_error": "On metals of V to Ni other than oxides and halides in our tests, it told rightly whether a magnet has a net moment or is an antiferromagnet in 82 of 96, made strong magnets' net moments 14% too large on average, and gave moments to 13 of 22 that have no magnetic order. Its competing phases and elements may have used any of our builds. Put on one zero, their energies agreed within 0.13 meV per atom in nine of ten, but about one magnetic run in fifty ended in another state."}, "notes": ["The moments are spins alone, and a site's is that within a sphere whose radius is about 0.4 of its atom's shortest bond.", "A label such as Te1 counts that element's sites, in the structure's order.", "The values with spin–orbit coupling rest on a further run, with no atom moved and the spins started along c. All the others leave it out.", "Plain r²SCAN's moments in the antiferromagnetic metals that we tested were about right where the measured ones are large, but 1 to 2 μB too high where those are about 2 μB or less. Plain r²SCAN also gives moments, small or large, to many metals that have no magnetic order."], "caution": "Some of these results are doubtful; see the notes after them.", "values": {"magnetic_order": "antiferromagnetic", "kind_of_order_is_decided_in_this_method": true, "net_moment_μB_per_formula_unit": 0.0, "site_moments_μB": {"Rh": [0.03, -0.03], "V": [1.5, -1.5], "Te1": [0.03, -0.03]}, "with_spin_orbit": {"sizes_of_spin_moments_μB": {"V": 1.5}}, "without_it_on_the_same_k_points": {"sizes_of_spin_moments_μB": {"V": 1.5}}, "list_of_orders": [{"order": "the ground state's order (spins opposed in all of the V–V pairs at 3.78 Å, half at 6.85 Å and half at 9.61 Å)", "energy_meV_per_magnetic_atom": -16.5}, {"order": "spins opposed in none of the V–V pairs at 3.78 Å, none at 6.85 Å and all at 9.61 Å", "energy_meV_per_magnetic_atom": -3.8}, {"order": "parallel spins", "energy_meV_per_magnetic_atom": 0}, {"order": "spins opposed in none of the V–V pairs at 3.78 Å, all at 6.85 Å and all at 9.61 Å", "energy_meV_per_magnetic_atom": 1.6}]}, "structure": {"cell": {"a": 13.162, "b": 3.775, "c": 10.588, "beta": 118.28}, "sites": [["Rh", "4i", 0.3452, 0, 0.6838], ["V", "2a", 0, 0, 0], ["Te", "4i", 0.0038, 0, 0.7472], ["Te", "4i", 0.315, 0, 0.4175], ["Te", "4i", 0.3324, 0, 0.9246]], "relaxed_in": "r²SCAN+rVV10", "starting_structure": "a calculated one from the Alexandria database"}, "ground_state": {"method": "r²SCAN+rVV10", "program": "dft", "energy_above_hull_meV_per_atom": 94}, "notes_on_the_results": {"notes": ["By their coarse meshes of k-points, the list's energies can be several meV off.", "Spins are opposed in all of the V–V pairs at 3.77 Å. The spins form alternating (1 1 −1) layers, 3.5 Å apart.", "This is the lowest state found from six collinear starts. The list's distances and energies, per V, are from rougher runs with fewer k-points, on the structure relaxed from parallel spins. With the two compared states relaxed and with the full k-points, this state lies 19.1 meV per V below parallel spins. The list leaves out further states, from +9.0 up.", "In its magnetic order, a distortion strains the crystal by up to 1.8% and shifts atoms by up to 0.08 Å, which is averaged out in the structure that is given. Before that averaging, V has 6 Te (4 at 2.70 and 2 at 2.74 Å)."]}}